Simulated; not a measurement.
{"material": "rutile TiO₂ with 1 Al for Ti and 1 Ta for Ti in 16 formula units, in the lowest arrangement found, stress-free", "wanted": "its energy against competing phases", "series": ["rutile TiO₂ with 1 Al for Ti in 16 formula units, made neutral, in the lowest arrangement found, stress-free: what makes it neutral changes", "rutile TiO₂ with 1 Al for Ti and 1 M for Ti in 16 formula units, in the lowest arrangement found, stress-free: M changes", "rutile TiO₂ with n times 1 Al for Ti and 1 Ta for Ti, in the lowest arrangement found, stress-free: the share changes", "rutile TiO₂ with 1 M for Ti and 1 Ta for Ti in 16 formula units, in the lowest arrangement found, stress-free: M changes"], "method": "Plane-wave PAW DFT in VASP 6.6.1 (a patched build, r10), at 0 K and without spin, in a neutral periodic cell, Ti₁₄AlTaO₃₂. It has a cutoff of 600 eV, mostly the GW potentials, a correction for Pulay stress, and 8 k-points, moved a quarter of a step off Γ. The learned potential PET-MAD relaxed all 6 distinct arrangements of the added and missing atoms. It then searched for distortions from 190 shaken starts, and PBEsol relaxed its lowest 7 minima and went on from the lowest. The arrangements had two searches, of which the second and longer favoured symmetric ones, and replaced the first only if PBEsol put it 3 meV per formula unit lower. Each functional relaxed the atoms and the lattice itself, and went on downhill wherever a vibration at Γ was unstable, alone or with a strain, whose stiffness was taken from the learned potential. So only distortions with this cell's period were tried. Each other phase has its own search and relaxations, in a cell and on a k-mesh of its own. The α-PbO₂-type and brookite cells had no test of their vibrations in DFT. HSE06's energies are for the r²SCAN+rVV10 structures, as PBEsol's on a fine k-mesh plus the hybrid's change from it on a coarse one.", "definitions": "A formula unit is that of the undoped host, TiO₂, with its share of any added or missing atoms. Energies have no zero-point or thermal part, and no surfaces. A cell's framework is the bonds of the cations on Ti's sites, up to 1.3 times each one's mean length. The cell counts as its phase while it keeps most of the ideal framework's bonds, gains few others, and keeps roughly its shape, so it may be tilted, distorted, or rebuilt around a dopant. Coordinations are Hoppe's effective ones.", "known_errors": ["Against measurements, where the first method is judged by marks that were set beforehand.", "The enthalpy from undoped rutile to anatase, brookite and α-PbO₂-type TiO₂, in r²SCAN+rVV10, PBEsol, the LDA and HSE06: 3 changes are off by 169%, 287%, 240% and 305% of their mean size (mark 50%); the sign is right in 0, 0, 0 and 0 of 3 (mark 100%). That misses.", "Every method here puts undoped anatase, brookite and α-PbO₂-type TiO₂ below rutile, though all three are measured to lie above it.", "In four cases, finer k-meshes moved these energies by up to 1.5 meV per formula unit (6% of that difference), and HSE06's by up to 4 meV (1% of that one).", "A doped cell is one arrangement, and not an average over them. So the arrangement, and the cell's shape, can decide the sign of a change, and of a trend with the share.", "The learned potential slightly favours polar forms. Of the first 135 cells that were searched again from another seed, two ended lower, by 1 and 4 meV per formula unit. "], "the anatase phase's energy over the rutile one's, in meV per formula unit": {"r²SCAN+rVV10": 12.4, "PBEsol": -46.6, "LDA": -17.2, "HSE06": -77.4, "methods_agree_on_the_sign": "no"}, "the α-PbO₂-type phase's energy over the rutile one's, in meV per formula unit": {"r²SCAN+rVV10": -18.3, "PBEsol": -15.5, "LDA": -21.9, "HSE06": -0.8, "methods_agree_on_the_sign": "too close to tell"}, "the brookite phase's energy over the rutile one's, in meV per formula unit": {"r²SCAN+rVV10": -5.6, "PBEsol": -31.4, "LDA": -21.5, "HSE06": -32.4, "methods_agree_on_the_sign": "yes"}, "changes": {"from": "rutile TiO₂, stress-free", "the anatase phase's energy over the rutile one's, in meV per formula unit": {"r²SCAN+rVV10": 16.7, "PBEsol": 16.2, "LDA": 17.4, "HSE06": 13.9, "methods_agree_on_the_sign": "yes"}, "the α-PbO₂-type phase's energy over the rutile one's, in meV per formula unit": {"r²SCAN+rVV10": 8.3, "PBEsol": 6.9, "LDA": 6.6, "HSE06": 5.4, "methods_agree_on_the_sign": "yes"}, "the brookite phase's energy over the rutile one's, in meV per formula unit": {"r²SCAN+rVV10": 10.1, "PBEsol": 9.9, "LDA": 9.9, "HSE06": 8.4, "methods_agree_on_the_sign": "yes"}}, "each_phase_in_r²SCAN+rVV10": {"rutile": {"space_group": "Fmmm", "a_b_c_A": [4.581, 4.581, 2.951], "volume_per_formula_unit_A3": 30.97, "mean_bond_A_and_coordination": {"Ti": [1.953, 5.9], "Ta": [1.979, 6.0], "Al": [1.911, 6.0]}, "framework's_bonds": {"ideal": 96, "lost": 0, "new": 0}, "largest_shift_from_an_ideal_site_A": 0.1, "HSE06_gap_eV": 3.42}, "anatase": {"space_group": "Pmm2", "a_b_c_A": [3.773, 3.775, 9.537], "volume_per_formula_unit_A3": 33.97, "mean_bond_A_and_coordination": {"Ti": [1.944, 5.9], "Al": [1.911, 6.0], "Ta": [1.968, 6.0]}, "framework's_bonds": {"ideal": 96, "lost": 0, "new": 0}, "largest_shift_from_an_ideal_site_A": 0.09, "HSE06_gap_eV": 3.73}, "α-PbO₂-type": {"space_group": "P1", "a_b_c_A": [4.535, 5.492, 4.887], "volume_per_formula_unit_A3": 30.43, "mean_bond_A_and_coordination": {"Al": [1.916, 5.9], "Ti": [1.94, 5.5], "Ta": [1.968, 5.7]}, "framework's_bonds": {"ideal": 96, "lost": 0, "new": 0}, "largest_shift_from_an_ideal_site_A": 0.11, "HSE06_gap_eV": 4.24}, "brookite": {"space_group": "P1", "a_b_c_A": [9.159, 5.437, 5.128], "volume_per_formula_unit_A3": 31.92, "mean_bond_A_and_coordination": {"Ti": [1.943, 5.8], "Ta": [1.971, 5.9], "Al": [1.911, 6.0]}, "framework's_bonds": {"ideal": 96, "lost": 0, "new": 0}, "largest_shift_from_an_ideal_site_A": 0.13, "HSE06_gap_eV": 3.93}}, "run_times": ["a search with the learned potential PET-MAD, 4 runs (48 atoms): 206 to 311 s each on 16 vCPUs (AMD EPYC).", "a search with the learned potential PET-MAD, 4 runs (48 atoms): 188 to 303 s each on 32 vCPUs (AMD EPYC, Intel Xeon).", "PBEsol relaxation in VASP, 29 runs (48 atoms): 145 to 1,256 s each on 32 vCPUs (AMD EPYC, Intel Xeon).", "PBEsol forces on displaced atoms in VASP, 8 runs (48 atoms): 1,106 to 2,402 s each on 32 vCPUs (AMD EPYC, Intel Xeon).", "r²SCAN+rVV10 relaxation in VASP, 4 runs (48 atoms): 408 to 1,900 s each on 32 vCPUs (AMD EPYC, Intel Xeon).", "PBEsol permittivity and Born charges by perturbation theory in VASP, 3 runs (48 atoms): 2,112 to 5,098 s each on 32 vCPUs (AMD EPYC, Intel Xeon).", "r²SCAN+rVV10 forces on displaced atoms in VASP, 6 runs (48 atoms): 1,173 to 2,011 s each on 32 vCPUs (AMD EPYC, Intel Xeon).", "r²SCAN+rVV10 relaxation under constant forces in VASP, 2 runs (48 atoms): 2,415 to 2,729 s each on 32 vCPUs (AMD EPYC, Intel Xeon).", "r²SCAN+rVV10 levels on a fine mesh in VASP (48 atoms): 1,117 s on 32 vCPUs (Intel Xeon).", "PBEsol relaxation under constant forces in VASP (48 atoms): 1,142 s on 32 vCPUs (AMD EPYC).", "PBEsol levels on a fine mesh in VASP, 5 runs (48 atoms): 595 to 1,255 s each on 32 vCPUs (AMD EPYC, Intel Xeon).", "LDA relaxation in VASP, 4 runs (48 atoms): 184 to 1,072 s each on 32 vCPUs (AMD EPYC).", "LDA forces on displaced atoms in VASP, 4 runs (48 atoms): 240 to 1,380 s each on 32 vCPUs (AMD EPYC, Intel Xeon).", "LDA permittivity and Born charges by perturbation theory in VASP (48 atoms): 3,231 s on 32 vCPUs (AMD EPYC).", "LDA relaxation under constant forces in VASP (48 atoms): 415 s on 32 vCPUs (Intel Xeon).", "LDA levels on a fine mesh in VASP (48 atoms): 1,224 s on 32 vCPUs (AMD EPYC).", "HSE06 single point in VASP, 4 runs (48 atoms): 3,194 to 5,004 s each on 32 vCPUs (AMD EPYC).", "dielectric-dependent hybrid single point in VASP (48 atoms): 2,677 s on 32 vCPUs (AMD EPYC)."]}